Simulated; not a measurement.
{"formula": "Cs3AuGe4", "space_group": "Pmmn", "property": "Seebeck coefficient against doping and temperature", "of": {"carriers": "holes"}, "method": {"name": "Boltzmann equation at a constant relaxation time, on HSE06's bands with spin–orbit coupling, as our own script fitted them to its levels and r²SCAN's", "program": "The DFT code and BoltzTraP2 26.3.1", "known_error": "In our tests on 16 doped crystals with gaps under 1 eV in r²SCAN, it missed 66 measured coefficients by 20 μV/K in the median, and nine in ten by under 70. Our checks add no k-points between the lines that a note describes, so a value can occasionally be off by several times what they show, above all where many bands cross near an edge, as in a supercell."}, "notes": ["Each mass is that of one parabolic band with as many holes and the same conductivity or Seebeck coefficient.", "While one sign of carrier conducts, the coefficient depends on how the relaxation time changes with energy, and not on its length. The second set of values has scattering in proportion to the density of states, which in doped crystals missed measurements by more, nearly always falling short, and sometimes had the wrong sign.", "The highest power factor is sought among the dopings of 10¹⁷ to 10²¹ per cm³ that give the coefficient the carriers' own sign, and leave the Fermi level within 0.5 eV of the gap.", "Doping only moves the Fermi level in the static crystal's bands, which is crude at 10²¹ per cm³. Phonon drag and polarons are left out, and whether the crystal can be so doped or so heated isn't calculated.", "The remaining notes are on the crystal's structure and ground state.", "In an intermetallic compound, boride, carbide or silicide of a transition metal, the gap in r²SCAN can be too wide as well as too narrow.", "With spin–orbit coupling a gap in r²SCAN is usually too narrow, so it needn't be nearer the real one than the gap without."], "caution": "Some of these results are doubtful; see the notes after them.", "structure": {"origin_choice": 2, "cell": {"a": 7.268, "b": 13.158, "c": 6.162}, "sites": [["Cs", "2a", 0.25, 0.25, 0.0675], ["Cs", "4e", 0.25, 0.0159, 0.6572], ["Au", "2b", 0.25, 0.75, 0.8027], ["Ge", "4e", 0.25, 0.6461, 0.1658], ["Ge", "4f", 0.5636, 0.25, 0.564]], "relaxed_in": "r²SCAN", "starting_structure": "a measured one from the Crystallography Open Database"}, "values": {"net_doping_per_cm3": [1e+18, 1e+19, 1e+20, 1e+21], "seebeck_coefficient_microvolt_per_K": {"300 K": [603, 406, 213, 65], "600 K": [688, 490, 294, 121], "900 K": [721, 538, 341, 154]}, "seebeck_coefficient_with_scattering_by_density_of_states_microvolt_per_K": {"300 K": [564, 367, 181, 35], "600 K": [649, 451, 256, 82], "900 K": [654, 497, 301, 119]}, "seebeck_coefficient_by_axis_microvolt_per_K": {"a": {"300 K": [564, 366, 169, -10], "600 K": [617, 418, 219, 26], "900 K": [593, 454, 256, 64]}, "b": {"300 K": [null, null, null, null], "600 K": [null, null, null, null], "900 K": [null, null, null, null]}, "c": {"300 K": [610, 412, 219, 69], "600 K": [695, 497, 300, 125], "900 K": [731, 543, 346, 157]}}, "conductivity_over_relaxation_time_1e18_per_ohm_m_s": {"300 K": [0.05, 0.5, 4.9, 42], "600 K": [0.045, 0.45, 4.5, 42], "900 K": [0.043, 0.42, 4.2, 40]}, "conductivity_over_relaxation_time_by_axis_1e18_per_ohm_m_s": {"a": {"300 K": [0.021, 0.21, 1.9, 5.8], "600 K": [0.012, 0.12, 1.1, 5.1], "900 K": [0.0084, 0.079, 0.75, 4.1]}, "b": {"300 K": [null, null, null, null], "600 K": [null, null, null, null], "900 K": [null, null, null, null]}, "c": {"300 K": [0.13, 1.3, 13, 120], "600 K": [0.12, 1.2, 12, 120], "900 K": [0.12, 1.2, 12, 110]}}, "undoped_seebeck_coefficient_microvolt_per_K": {"600 K": 101, "900 K": 103}, "undoped_seebeck_coefficient_with_scattering_by_density_of_states_microvolt_per_K": {"600 K": -525, "900 K": -328}, "undoped_seebeck_coefficient_by_axis_microvolt_per_K": {"a": {"600 K": -553, "900 K": -482}, "b": {"600 K": -1130, "900 K": -770}, "c": {"600 K": 368, "900 K": 289}}, "undoped_conductivity_over_relaxation_time_1e18_per_ohm_m_s": {"600 K": 8.4e-05, "900 K": 0.0079}, "undoped_conductivity_over_relaxation_time_by_axis_1e18_per_ohm_m_s": {"a": {"600 K": 4.5e-05, "900 K": 0.0038}, "b": {"600 K": 1.7e-05, "900 K": 0.0014}, "c": {"600 K": 0.00019, "900 K": 0.018}}, "undoped_carriers_of_each_sign_per_cm3": {"600 K": 960000000000000.0, "900 K": 9.9e+16}, "fermi_level_below_the_valence_band_top_eV": {"300 K": [-0.12, -0.06, 0.01, 0.14], "600 K": [-0.29, -0.17, -0.05, 0.13], "900 K": [-0.49, -0.31, -0.12, 0.1]}, "conductivity_mass_in_electron_masses": {"300 K": [0.57, 0.57, 0.58, 0.67], "600 K": [0.62, 0.62, 0.63, 0.68], "900 K": [0.67, 0.67, 0.67, 0.71]}, "seebeck_mass_in_electron_masses": {"300 K": [2.3, 2.3, 2.3, 2.2], "600 K": [2.3, 2.3, 2.2, 2.3], "900 K": [2.2, 2.2, 2.2, 2.1]}, "highest_power_factor_over_relaxation_time_1e10_W_per_m_K2_s": {"300 K": 24, "600 K": 62, "900 K": 94}, "doping_at_that_power_factor_per_cm3": {"300 K": 2e+20, "600 K": 9e+20, "900 K": 9e+20}, "seebeck_coefficient_at_that_power_factor_microvolt_per_K": {"300 K": 159, "600 K": 128, "900 K": 160}, "gap_of_these_bands_eV": 1.24}, "ground_state": {"method": "r²SCAN", "program": "dft", "energy_above_hull_meV_per_atom": 0, "magnetic_order": "none"}, "notes_on_the_results": {"notes": ["The bands are r²SCAN's, corrected by a fit to HSE06's own levels at 35 k-points. Near the edges the fit misses a point that is left out of it by about 2 meV, on average.", "The bands have a gap of 1.24 eV, against a gap of 0.99 eV in r²SCAN with spin–orbit coupling.", "The sums count the calculated bands' states within 1.2 eV of the band edges, with BoltzTraP2's limit on the Fermi function's argument (fd._FD_XMAX) set to 60. For the second set, our script finds the mean squared velocity at each energy in bins of 0.005 meV, on up to eight randomly shifted k-meshes.", "BoltzTraP2 interpolated the bands from 851 k-points that symmetry leaves distinct, and misses further points near the edges by about 1 meV. The crystal's lattice planes lie up to 13.2 Å apart, so each k-point near a band edge was put on a line of 16 across the zone, at right angles to those planes. As a check, the sums were repeated with lines of half as many, and with a Fourier series that is smoother from one line to the next, each time with other random shifts. That changes the given tables of Seebeck coefficients and conductivities by 3% or less, with a coefficient's size taken as at least 86 μV/K and at most 500. The values along an axis are null wherever it conducts under 2% as well as the best, since the fit's errors of a few meV can exceed the bands' own dispersion along it.", "The undoped crystal's own electrons and holes change the coefficient by 10 μV/K or more up to 10¹⁸ per cm³ at 900 K, and the second set's often at heavier doping and lower temperature too. Those values hang on the gap, and on giving electrons and holes the same relaxation time.", "The undoped values hang on the gap, and the coefficient above all on the assumption that electrons and holes have the same relaxation time. At 600 and 900 K the two sets disagree even in its sign, so the bands alone don't settle it. At 600 and 900 K they hold only for a perfect crystal, since a real one's defects can outnumber so few carriers. At 300 K so few carriers cross the gap that they aren't given.", "The values without an axis are for grains of all orientations side by side. It can conduct under 5% as well along a and along b as it does at best, so the coefficient there is of little use, and a few carriers of the other sign can set it."]}, "run_times": {"this_property": ["r²SCAN+SOC single point with band energies, 11 runs (16 atoms, 18 k-points): from 23 s (bands at 5 k-points) to 2.0 min (bands at 63 k-points) on 16 vCPUs, summing to 10 min.", "Gaussian-process model of a hybrid's correction to the bands, 3 runs: 1 to 3 s each on 4 vCPUs (AMD EPYC), summing to 6 s.", "HSE06+SOC single point with band energies, 4 runs (16 atoms, 8 k-points, light settings): from 84 s to 3.1 min (both of those: bands at 9 k-points) on 32 vCPUs, summing to 9.2 min.", "r²SCAN+SOC single point with band energies, 7 runs (16 atoms, 18 k-points): from 94 s to 5.2 min (both of those: bands at 75 k-points) on 16 vCPUs (Intel Xeon), summing to 24 min.", "BoltzTraP2, band interpolation and Boltzmann transport, 3 runs (16 atoms, 14 bands): from 15 s (470 irreducible k-points) to 30 s (851 irreducible k-points) on 4 vCPUs (Intel Xeon), summing to 60 s.", "Together these used 14 vCPU-hours."]}}